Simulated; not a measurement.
{"material": "amorphous SiO₂/largely crystalline HfO₂ with an oxide layer of 50% Tb and 50% Ti", "family": "dipole layers between amorphous silica and largely crystalline hafnia", "design": {"dopant": "Tb", "codopant": "Ti", "share": 50}, "added_cations_1e14_per_cm2": {"Tb": 3.63, "Ti": 3.63}, "method": "Learned potentials made this structure. NEP89 quenched the two films, and PET-MAD relaxed them, and then, with every mass set to 25 u, melted the middle of the stack at 5000 K, held it at 3200 K for 4.5 ps, cooled it to 1400 K in 9 ps and then to 100 K, and relaxed it. r²SCAN in our DFT code at 500 eV (PAW, Γ point, dipole correction) then relaxed it for up to 12 steps, towards 0.12 eV/Å. Atoms tagged 0 stayed where the potentials put them, and those tagged 2 moved as one body. The undoped stacks' and crystalline oxides' values were calculated beforehand in our DFT code, with the same PAW files. A threshold shift is the vacuum step of a blank, which is the same stack with a layer of HfO₂, less this stack's. The learned potential is poor for open 4f shells, so it melted Y in place of Tb, and only the DFT relaxation tells the two apart. There Tb is trivalent, with its 4f electrons held in the core, so their levels are left out of the gap.", "check_against_measurements": "This method missed its check: for six elements, differences between mean shifts were 0.32 V off, where 0.25 was allowed and predicting no change gives 0.44. That supports a large change's direction, and not its size. The other quantities are unchecked. No measured shift was compared for Tb. Measured with Ti alone, in other stacks: about +0.25 V for 1 nm of its oxide (Maeng et al., Applied Physics Letters 96, 082905, 2010).", "limits": "There is no silicon channel, gate metal or fixed charge, and the layer was put at the interface by hand. The potentials have no explicit long-range electrostatics. PET-MAD's energies favour large dipoles more than r²SCAN's do, so it probably exaggerates differences between layers. The slab's free faces can set its gap. The melt's height is fixed by an assumed volume for each oxide, which the added thickness mostly repeats.", "note": "This is one small glass. Its step scatters from glass to glass by 0.6 to 1.2 V, depending on the layer, so only the mean of many is a prediction. A state's shares are as our DFT code divides it among the atoms, and another division would give other shares.", "caution": "Some of these results are doubtful; see the notes after them.", "zero_of_the_shifts": "The blank only adds HfO₂ to HfO₂, which should shift nothing, yet its vacuum step lies 0.26 ± 0.05 V from that of the stack with no layer, for an unknown cause. So the zero of these shifts is unsure by about that much, and those from the blank were mostly more negative than the measured ones. This layer's mean shift is negative from the blank and positive from the stack with no layer, so the calculation doesn't show which way it moves a threshold.", "threshold_shift_of_all_cells_V": {"mean": -0.234, "standard_error": 0.068, "cells": 128, "mean_from_the_stack_with_no_layer": 0.031}, "r2SCAN": {"vacuum_step_hafnia_less_silica_eV": -0.539, "slab_gap_eV": 2.918, "highest_filled_state_shares": {"O": 0.95, "Si": 0.0, "Hf": 0.04, "Tb": 0.0, "Ti": 0.01}, "lowest_empty_state_shares": {"O": 0.23, "Si": 0.0, "Hf": 0.04, "Tb": 0.01, "Ti": 0.72}, "threshold_shift_V": -1.283, "largest_force_left_eV_per_angstrom": 0.094, "dopants": {"Tb": {"effective_coordination_number": 5.47, "oxygen_bond_angstrom": 2.314, "share_of_its_oxygens_on_Si": 0.42, "share_of_its_oxygens_on_Hf": 0.67}, "Ti": {"effective_coordination_number": 4.18, "oxygen_bond_angstrom": 1.86, "share_of_its_oxygens_on_Si": 0.12, "share_of_its_oxygens_on_Hf": 0.81}}, "Si_O_Si_bridges": 41, "oxygens_on_one_Si": 14, "O_O_bonds": 0}, "structure_from_the_learned_potentials": {"cell_angstrom": [10.5, 10.5, 29.0], "elements": "O O Si O O O O O O Si Si Si Si O O Si O Si O O O Si Si O O Si O O Si O O O O Si O Si Si O O Si O O O O O O O O Si O O O Si O O O O Si Si Si Si O Si Si O O O O O Si O O Hf O O Hf O Hf Hf O O O Hf Hf O O Hf O Hf O Hf O O O Hf O Hf O O O O O Hf O O O O O O O O O O O O O O O O Hf O O Hf Hf O O O Hf O O Hf Hf O O O Hf O O Hf Hf O Hf Hf Hf Tb O O Tb O O O O O O O O Tb Ti O O O O Ti Tb Ti Ti", "tags": "1100100101001000111011101110101010011110011010010110010101100001001110102121212121212111222222121111122122221112111121111112112222112222122121221111111111111111111111", "positions_angstrom": [[9.911, 2.742, 12.756], [4.654, 8.591, 9.992], [0.344, 5.976, 6.259], [9.718, 9.804, 5.448], [4.538, 2.282, 10.437], [4.152, 6.838, 7.946], [7.251, 0.693, 5.332], [3.271, 4.272, 10.144], [0.529, 8.757, 7.567], [8.181, 9.97, 10.722], [0.458, 9.596, 8.939], [3.5, 6.407, 6.519], [6.706, 4.33, 11.783], [6.832, 5.11, 6.809], [0.654, 3.058, 7.991], [5.507, 4.121, 6.678], [6.998, 0.031, 9.757], [0.499, 7.961, 11.397], [8.196, 5.56, 9.272], [6.113, 8.684, 7.952], [1.761, 2.118, 10.341], [4.802, 3.769, 9.711], [9.023, 5.741, 10.683], [4.323, 5.068, 6.062], [0.006, 9.212, 15.383], [4.807, 9.728, 14.077], [7.573, 1.402, 16.651], [5.189, 3.599, 8.186], [0.545, 2.086, 9.28], [5.562, 2.706, 5.806], [7.822, 5.574, 11.898], [8.28, 10.356, 7.535], [7.689, 9.606, 15.602], [6.818, 10.139, 8.219], [4.544, 0.043, 5.416], [3.077, 2.81, 10.936], [9.677, 3.064, 14.35], [4.878, 9.753, 12.423], [9.456, 9.6, 9.789], [5.759, 1.071, 5.969], [3.595, 9.379, 7.566], [7.223, 8.834, 11.501], [10.234, 4.757, 11.011], [9.48, 6.137, 7.189], [2.887, 3.066, 12.518], [8.721, 3.647, 7.54], [3.735, 7.748, 5.557], [1.252, 8.75, 10.127], [0.486, 8.895, 5.932], [9.682, 2.222, 10.112], [9.626, 7.238, 10.837], [1.92, 6.02, 6.737], [4.563, 8.34, 8.37], [8.583, 0.604, 11.815], [1.916, 9.595, 5.488], [5.918, 4.654, 10.412], [0.292, 7.362, 5.363], [5.453, 8.584, 11.42], [6.565, 0.321, 16.0], [8.717, 0.44, 6.064], [3.476, 9.358, 5.938], [0.119, 4.393, 5.781], [10.071, 3.192, 6.775], [8.956, 2.164, 11.548], [9.642, 1.796, 6.062], [0.574, 0.648, 8.563], [3.341, 9.757, 14.701], [5.627, 8.445, 14.651], [5.67, 0.586, 14.664], [8.234, 5.179, 7.676], [0.078, 8.922, 12.651], [5.866, 0.78, 7.565], [6.611, 5.94, 22.141], [7.025, 3.263, 19.599], [4.862, 7.053, 21.85], [4.214, 3.478, 14.26], [6.61, 4.567, 23.613], [4.86, 10.254, 19.285], [1.364, 3.276, 23.241], [7.748, 4.73, 17.361], [3.113, 4.567, 23.612], [4.912, 4.79, 18.286], [8.362, 8.526, 23.237], [4.78, 6.84, 19.303], [1.365, 9.781, 21.654], [8.371, 9.778, 17.995], [8.234, 9.004, 19.784], [9.853, 3.487, 19.153], [3.111, 5.94, 22.139], [3.111, 9.817, 23.613], [10.112, 0.693, 22.137], [10.112, 4.569, 23.614], [3.112, 2.126, 23.668], [6.612, 7.376, 23.666], [1.318, 4.307, 19.347], [1.363, 4.531, 21.657], [1.124, 10.216, 19.253], [10.168, 5.823, 19.95], [6.554, 5.9, 20.052], [3.8, 8.551, 18.795], [2.809, 4.787, 14.546], [8.36, 4.531, 21.658], [8.362, 3.276, 23.241], [10.117, 5.805, 16.734], [10.112, 2.128, 23.665], [3.111, 7.376, 23.664], [4.862, 1.805, 21.851], [10.112, 7.379, 23.665], [8.341, 3.93, 14.691], [0.019, 0.783, 17.785], [5.67, 4.086, 12.963], [8.36, 9.781, 21.653], [5.307, 7.031, 17.273], [9.963, 0.581, 20.119], [1.704, 7.122, 15.388], [5.427, 4.484, 15.493], [8.361, 7.056, 21.85], [4.83, 1.776, 18.559], [8.409, 7.232, 18.355], [6.971, 8.279, 17.104], [3.238, 5.859, 20.098], [3.028, 0.326, 20.08], [9.484, 0.171, 16.263], [6.612, 0.69, 22.141], [7.599, 3.003, 11.534], [2.634, 0.396, 17.585], [10.111, 9.819, 23.607], [1.363, 8.526, 23.237], [4.862, 9.778, 21.656], [1.363, 1.808, 21.85], [8.287, 4.879, 19.386], [0.029, 7.173, 18.404], [4.863, 4.529, 21.655], [6.613, 2.126, 23.667], [6.612, 9.817, 23.612], [4.862, 8.524, 23.239], [1.731, 3.49, 17.332], [8.362, 1.807, 21.849], [3.112, 0.69, 22.141], [1.54, 5.137, 16.111], [1.362, 7.056, 21.849], [4.97, 3.455, 19.739], [10.111, 5.941, 22.141], [4.863, 3.275, 23.239], [8.471, 1.671, 18.904], [7.284, 6.622, 15.728], [0.293, 4.257, 14.636], [2.968, 8.829, 16.587], [9.887, 1.714, 15.124], [1.35, 6.86, 12.277], [1.646, 5.904, 18.088], [3.771, 2.363, 15.884], [6.291, 8.46, 19.261], [5.484, 7.176, 12.147], [10.22, 8.555, 19.844], [2.93, 3.117, 19.516], [1.235, 4.729, 12.57], [3.149, 2.112, 17.546], [9.401, 6.77, 14.26], [1.18, 8.709, 17.863], [5.65, 9.989, 17.14], [6.777, 0.378, 20.009], [8.764, 5.486, 15.599], [7.143, 7.415, 13.466], [0.394, 7.92, 14.23], [6.04, 5.294, 16.85]]}, "structure_after_r2SCAN": {"cell_angstrom": [10.5, 10.5, 29.0], "elements": "O O Si O O O O O O Si Si Si Si O O Si O Si O O O Si Si O O Si O O Si O O O O Si O Si Si O O Si O O O O O O O O Si O O O Si O O O O Si Si Si Si O Si Si O O O O O Si O O Hf O O Hf O Hf Hf O O O Hf Hf O O Hf O Hf O Hf O O O Hf O Hf O O O O O Hf O O O O O O O O O O O O O O O O Hf O O Hf Hf O O O Hf O O Hf Hf O O O Hf O O Hf Hf O Hf Hf Hf Tb O O Tb O O O O O O O O Tb Ti O O O O Ti Tb Ti Ti", "tags": "1100100101001000111011101110101010011110011010010110010101100001001110102121212121212111222222121111122122221112111121111112112222112222122121221111111111111111111111", "positions_angstrom": [[9.979, 2.761, 12.554], [4.636, 8.572, 9.974], [0.344, 5.976, 6.259], [9.718, 9.804, 5.448], [4.589, 2.208, 10.332], [4.152, 6.838, 7.946], [7.251, 0.693, 5.332], [3.282, 4.194, 10.255], [0.529, 8.757, 7.567], [8.193, 9.98, 10.683], [0.458, 9.596, 8.939], [3.5, 6.407, 6.519], [6.784, 4.352, 11.7], [6.832, 5.11, 6.809], [0.654, 3.058, 7.991], [5.507, 4.121, 6.678], [7.009, 0.069, 9.739], [0.54, 7.984, 11.331], [8.196, 5.58, 9.253], [6.113, 8.684, 7.952], [1.762, 2.09, 10.334], [4.811, 3.748, 9.716], [9.092, 5.753, 10.623], [4.323, 5.068, 6.062], [-0.038, 9.112, 15.306], [4.837, 9.838, 13.926], [7.715, 1.503, 16.333], [5.189, 3.599, 8.186], [0.552, 2.08, 9.264], [5.562, 2.706, 5.806], [7.906, 5.573, 11.83], [8.28, 10.356, 7.535], [7.756, 9.681, 15.308], [6.818, 10.139, 8.219], [4.544, 0.043, 5.416], [3.143, 2.643, 10.931], [9.871, 3.12, 14.139], [4.926, 9.791, 12.284], [9.464, 9.589, 9.762], [5.759, 1.071, 5.969], [3.595, 9.379, 7.566], [7.249, 8.822, 11.413], [10.338, 4.79, 10.853], [9.48, 6.137, 7.189], [3.016, 2.836, 12.511], [8.721, 3.647, 7.54], [3.735, 7.748, 5.557], [1.302, 8.778, 10.082], [0.486, 8.895, 5.932], [9.651, 2.2, 10.008], [9.672, 7.257, 10.776], [1.92, 6.02, 6.737], [4.563, 8.34, 8.37], [8.594, 0.603, 11.78], [1.916, 9.595, 5.488], [5.913, 4.676, 10.374], [0.292, 7.362, 5.363], [5.485, 8.566, 11.364], [6.676, 0.424, 15.734], [8.717, 0.44, 6.064], [3.476, 9.358, 5.938], [0.119, 4.393, 5.781], [10.071, 3.192, 6.775], [8.958, 2.153, 11.452], [9.642, 1.796, 6.062], [0.574, 0.648, 8.563], [3.367, 9.901, 14.52], [5.614, 8.549, 14.56], [5.737, 0.703, 14.424], [8.234, 5.179, 7.676], [0.104, 8.948, 12.563], [5.866, 0.78, 7.565], [6.75, 6.093, 21.842], [7.163, 3.397, 19.351], [5.001, 7.207, 21.551], [4.33, 3.438, 14.126], [6.749, 4.72, 23.314], [5.001, 10.382, 19.021], [1.503, 3.43, 22.942], [7.843, 4.822, 17.13], [3.252, 4.72, 23.312], [5.046, 4.933, 18.108], [8.502, 8.68, 22.938], [4.916, 6.965, 19.094], [1.504, 9.935, 21.355], [8.479, 9.929, 17.705], [8.418, 9.148, 19.495], [9.983, 3.612, 18.901], [3.25, 6.093, 21.839], [3.251, 9.97, 23.314], [10.251, 0.847, 21.838], [10.251, 4.723, 23.314], [3.251, 2.28, 23.368], [6.751, 7.529, 23.366], [1.471, 4.447, 19.085], [1.503, 4.684, 21.358], [1.284, 10.274, 18.976], [10.326, 5.969, 19.643], [6.736, 6.068, 19.77], [3.948, 8.674, 18.638], [2.998, 4.832, 14.306], [8.499, 4.685, 21.359], [8.502, 3.429, 22.941], [10.259, 5.772, 16.497], [10.251, 2.281, 23.366], [3.25, 7.529, 23.364], [5.001, 1.958, 21.551], [10.251, 7.532, 23.366], [8.532, 3.962, 14.527], [0.218, 0.806, 17.494], [5.783, 4.07, 12.887], [8.5, 9.934, 21.354], [5.348, 7.178, 17.039], [10.075, 0.661, 19.816], [1.82, 7.148, 15.183], [5.524, 4.494, 15.373], [8.501, 7.209, 21.55], [4.967, 1.892, 18.311], [8.568, 7.372, 18.02], [7.062, 8.393, 16.876], [3.324, 6.017, 19.814], [3.161, 0.506, 19.795], [9.599, 0.248, 16.021], [6.751, 0.844, 21.841], [7.617, 3.005, 11.388], [2.851, 0.397, 17.348], [10.25, 9.973, 23.307], [1.502, 8.68, 22.938], [5.001, 9.931, 21.357], [1.503, 1.961, 21.551], [8.44, 5.004, 19.136], [0.188, 7.278, 18.063], [5.002, 4.682, 21.356], [6.752, 2.279, 23.367], [6.752, 9.97, 23.313], [5.002, 8.677, 22.94], [1.82, 3.549, 17.126], [8.501, 1.96, 21.55], [3.251, 0.844, 21.842], [1.693, 5.144, 15.852], [1.501, 7.209, 21.549], [5.118, 3.532, 19.498], [10.25, 6.095, 21.842], [5.002, 3.428, 22.94], [8.594, 1.802, 18.624], [7.339, 6.703, 15.549], [0.529, 4.265, 14.325], [3.234, 8.779, 16.367], [10.121, 1.772, 14.907], [1.434, 6.902, 12.165], [1.813, 5.999, 17.778], [3.872, 2.401, 15.754], [6.459, 8.592, 18.983], [5.538, 7.176, 12.114], [10.378, 8.656, 19.521], [3.078, 3.256, 19.278], [1.493, 4.751, 12.29], [3.23, 2.144, 17.391], [9.457, 6.769, 14.102], [1.418, 8.759, 17.608], [5.774, 10.128, 16.902], [6.918, 0.532, 19.724], [8.822, 5.51, 15.47], [7.242, 7.526, 13.405], [0.447, 7.903, 14.112], [6.117, 5.42, 16.651]]}, "notes_on_the_results": {"known_limit": "Where our DFT code holds a lanthanide's 4f shell in the core, it uses pslibrary's PAW files with an added f projector. That projector was set by agreement with VASP, so a repeat in VASP isn't wholly independent. "}, "run_times": ["melt and quench of 2 cells with the learned potential PET-MAD, 64 runs (166 atoms): 2,041 to 7,983 s each on 4 vCPUs (AMD EPYC, Intel Xeon).", "r²SCAN relaxation in our DFT code, 128 runs (166 atoms): 125 to 1,268 s each on 16 vCPUs (AMD EPYC, Intel Xeon).", "HSE06 single point in our DFT code, 4 runs (166 atoms): 578 to 921 s each on 16 vCPUs (AMD EPYC, Intel Xeon)."]}